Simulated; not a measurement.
{"formula": "Mg2MnRuAs2", "space_group": "Ibam", "property": "plasma frequency and Fermi velocity", "method": {"name": "r²SCAN", "program": "The DFT code and BoltzTraP2 26.3.1", "known_error": "In our tests on 28 metals, its plasma frequencies missed the measured ones by 13% in the median and were mostly too high, most of all in the magnets Fe and FeSn, at 1.7 and 2.6 times the measured."}, "notes": ["BoltzTraP2 interpolated the bands from 1101 irreducible k-points. The sums over the Fermi surface are at 300 K, without spin–orbit coupling. The plasma frequency is Drude's, unscreened. All electrons are taken to have one mean free path λ, which isn't calculated. Correlations that make electrons heavier are left out.", "These are the figures of the magnetic order that is given, and can change much with that order.", "The remaining notes are on the crystal's structure and ground state.", "r²SCAN can give a metal moments that are too large, or that the real one lacks, and can choose the wrong order."], "structure": {"cell": {"a": 5.553, "b": 12.536, "c": 5.856}, "sites": [["Mg", "8j", 0.237, 0.3386, 0], ["Mn", "4a", 0, 0, 0.25], ["Ru", "4b", 0.5, 0, 0.25], ["As", "8j", 0.2467, 0.1245, 0]], "relaxed_in": "r²SCAN", "starting_structure": "a calculated one from the Alexandria database"}, "values": {"plasma_frequency_eV": 1.57, "rms_fermi_velocity_1e5_m_per_s": 2.26, "resistivity_times_mean_free_path_1e-16_ohm_m2": 49.4, "lowest_plasma_frequency_eV": 1.01, "highest_plasma_frequency_eV": 1.84, "resistivity_times_mean_free_path_along_best_axis_1e-16_ohm_m2": 32.1, "resistivity_times_mean_free_path_along_worst_axis_1e-16_ohm_m2": 125}, "ground_state": {"method": "r²SCAN", "program": "dft", "energy_above_hull_meV_per_atom": 109, "magnetic_order": "antiferromagnetic"}, "notes_on_the_results": {"notes": ["The plasma frequency is 1.84 eV along c, 1.75 along a and 1.01 along b, with a root mean square of 1.57. On their own k-mesh, these sums have 0.32 states per eV and atom at the Fermi level.", "The resistivity times λ is 32.1 × 10⁻¹⁶ Ω m² along c, 46.4 along a and 125 along b, with a harmonic mean of 49.4."]}, "run_times": {"this_property": ["r²SCAN single point with band energies, 9 runs (24 atoms, 240 k-points, spin-polarised): from 64 s (bands at 164 k-points) to 8.2 min (bands at 320 k-points) on 16 vCPUs, summing to 38 min.", "BoltzTraP2, band interpolation and Boltzmann transport, 4 runs (24 atoms): from 3 s (14 bands, 57 irreducible k-points) to 9 s (16 bands, 1,101 irreducible k-points) on 4 vCPUs (AMD EPYC), summing to 19 s.", "Together these used 10 vCPU-hours."]}}